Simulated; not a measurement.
{"formula": "AcRhH6", "space_group": "R-3m", "property": "refractive index and optical absorption", "method": {"name": "r²SCAN by independent particles, moved to HSE06's gap, without excitons, local fields, phonons or spin–orbit coupling", "program": "dft", "known_error": "In our tests on 54 crystals with direct gaps over 1.2 eV, it missed the refractive index measured below the gap by 3% on average, while Abbe numbers were about a quarter too high, and absorption near the edge was often only half the measured."}, "notes": ["If this gap lies between the filled and the empty d levels of Rh, excitations within that shell can absorb light far below it.", "The onsets share the error of HSE06's gap. In our tests on 13 compounds of Ru, Rh or Os without moments, to which it gave under 2.3 eV, HSE06's gap was always wider than the measured one, by 0.35 eV on average.", "Coordinates of k are in the reciprocal axes of the conventional cell.", "The remaining notes are on the crystal's structure and ground state.", "The gap in r²SCAN is typically 20 to 30% too narrow, by our tests."], "caution": "Some of these results are doubtful; see the notes after them.", "values": {"refractive_index_at_long_wavelengths": 2.39, "electronic_permittivity": 5.72, "refractive_index_at_589_nm": 2.52, "refractive_index_at_589_nm_by_polarisation": {"across c": 2.52, "along c": 2.53}, "birefringence_at_long_wavelengths": 0.005, "birefringence_at_589_nm": 0.006, "abbe_number": 13, "onset_of_direct_absorption_at_1_per_μm_eV": 3.39, "onset_above_band_gap_eV": 0.21, "onset_of_direct_absorption_at_10_per_μm_eV": 3.45, "direct_absorption_at_589_nm_per_μm": 0, "efficiency_of_an_ideal_solar_cell_0.5_μm_thick_by_direct_absorption_percent": 1.6}, "structure": {"cell": {"a": 4.805, "c": 12.141}, "sites": [["Ac", "3a", 0, 0, 0], ["Rh", "3b", 0, 0, 0.5], ["H", "18h", 0.1678, 0.8322, 0.2403]], "relaxed_in": "r²SCAN", "starting_structure": "a calculated one from the Alexandria database"}, "ground_state": {"method": "r²SCAN", "program": "dft", "energy_above_hull_meV_per_atom": 0, "magnetic_order": "none"}, "notes_on_the_results": {"notes": ["Every transition is moved up by 0.56 eV, which makes the least direct gap 3.39 eV, as in HSE06. The band gap in HSE06 is 3.19 eV, and without phonons nothing is absorbed between the two.", "The transition across r²SCAN's least direct gap, at the zone-boundary point k = (0, 0.5, 1), is allowed: its Kane energy 2|p|²/m is 3.32 eV, as a mean over polarisations (3.0 across c and 4.0 along c).", "Up to 10 eV, the mean ε₂, smoothed by 0.1 eV, has peaks of 6.1 at 4.5 eV, 5.9 at 5.8 eV, 6.0 at 7.2 eV and 7.3 at 8.6 eV.", "Sunlight (AM1.5G) offers 1.1 mA/cm² above the band gap of 3.19 eV, of which a film 500 nm thick on a mirror, with no reflection at its front, absorbs 0.6 by direct transitions. With only the radiative loss of a perfect absorber with that gap, a film's efficiency would be 1.6%.", "Spin–orbit coupling, which is left out, narrows the least direct gap by 0.05 eV, and may move the onsets by as much."]}, "run_times": {"this_property": ["HSE06 single point with band energies (8 atoms, 5×5×5 k-mesh, bands at 2 k-points): 12 s on 16 vCPUs (AMD EPYC).", "r²SCAN single point with independent-particle optics, 2 runs (8 atoms, 6×6×6 k-mesh): 6 s (1 k-point for the optics, 30 empty bands) and 2.4 min (38 empty bands, k·p interpolation between the k-points) on 4 vCPUs (AMD EPYC).", "Together these used 13 vCPU-minutes."]}}